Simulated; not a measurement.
{"formula": "LaFeAl", "space_group": "C2/m", "property": "magnetic ground state among collinear orders", "method": {"name": "r²SCAN", "program": "dft", "known_error": "On metals of V to Ni other than oxides and halides in our tests, it told rightly whether a magnet has a net moment or is an antiferromagnet in 82 of 96, made strong magnets' net moments 14% too large on average, and gave moments to 13 of 22 that have no magnetic order. Its competing phases and elements may have used any of our builds. Put on one zero, their energies agreed within 0.13 meV per atom in nine of ten, but about one magnetic run in fifty ended in another state."}, "notes": ["The moments are spins alone, and a site's is that within a sphere whose radius is about 0.4 of its atom's shortest bond.", "r²SCAN puts the magnetic metals Cr, Fe and Co too low in energy beside many of their compounds, so one that has been made can seem unstable, most of all where that element is among its competing phases.", "Plain r²SCAN's moments in the antiferromagnetic metals that we tested were about right where the measured ones are large, but 1 to 2 μB too high where those are about 2 μB or less. Plain r²SCAN also gives moments, small or large, to many metals that have no magnetic order."], "caution": "Some of these results are doubtful; see the notes after them.", "structure": {"cell": {"a": 12.564, "b": 4.276, "c": 5.181, "beta": 109.6}, "sites": [["La", "4i", 0.12, 0, 0.3234], ["Fe", "4i", 0.2083, 0, 0.8972], ["Al", "4i", 0.4119, 0, 0.2024]], "relaxed_in": "r²SCAN", "starting_structure": "a calculated one from the Alexandria database"}, "values": {"magnetic_order": "antiferromagnetic", "kind_of_order_is_decided_in_this_method": false, "net_moment_μB_per_formula_unit": 0.0, "site_moments_μB": {"La": [0.06, -0.06], "Fe": [2.32, -2.32]}, "list_of_orders": [{"order": "the ground state's order (spins opposed in none of the Fe–Fe pairs at 2.46 Å, none at 5.05 Å and all at 5.47 Å)", "energy_meV_per_magnetic_atom": -13.9}, {"order": "parallel spins", "energy_meV_per_magnetic_atom": 0}, {"order": "spins opposed in none of the Fe–Fe pairs at 2.46 Å, all at 5.05 Å and none at 5.47 Å", "energy_meV_per_magnetic_atom": 1.7}, {"order": "spins opposed in none of the Fe–Fe pairs at 2.46 Å, all at 5.05 Å and all at 5.47 Å", "energy_meV_per_magnetic_atom": 7.9}, {"order": "spins opposed in all of the Fe–Fe pairs at 2.46 Å, all at 5.05 Å and none at 5.47 Å", "energy_meV_per_magnetic_atom": 257}]}, "ground_state": {"method": "r²SCAN", "program": "dft", "energy_above_hull_meV_per_atom": 139}, "notes_on_the_results": {"notes": ["By their coarse meshes of k-points, the list's energies can be several meV off.", "The magnetic order is undecided, since the lowest states are too close to rank with confidence. One of them has a net moment of 1.8 μB per formula unit, and the values are for another. Spins are parallel out to 5.18 Å, and opposed in all of the Fe–Fe pairs at 5.47 Å and in all at 5.68 Å. The spins form (100) layers 1.0 to 4.9 Å apart, two up and two down.", "This is the lowest state found from 31 collinear starts. The list's distances and energies, per Fe, are from rougher runs with fewer k-points, on one structure close to the final one. With the two compared states relaxed and with the full k-points, this state lies 0.9 meV per Fe below parallel spins. The list leaves out further states, from +142 up."]}}